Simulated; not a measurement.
{"formula": "Na2UZr2Se6", "space_group": "C2/m", "property": "orbital make-up of the electronic states", "method": {"name": "r²SCAN+rVV10, with Löwdin's projections of the states", "program": "our DFT code", "known_error": "In our tests on 61 crystals, our DFT code and VASP agreed within 0.05 eV on a centre and 1 point on a share nine times in ten, but another choice of orbitals often changes a share by 10 to 60% of itself, and typically moves a centre by 0.1 eV, or by 0.3 for an early metal's d and 0.7 for a metal's p."}, "notes": ["Our DFT code projects the states on free atoms' orbitals, made orthogonal by Löwdin's method, and our own script averages over energy, so counts and shares are approximate.", "A shell's centre is the mean energy of the middle 80% of its filled states, over all its element's atoms, and its marks are the means around their 10% and 90% points. Its count includes its share of the bonds, so a formally empty shell has one too.", "Energies are from the Fermi level, and states are counted down to −12 eV, or −17 for U 6d, Zr 4d and Se 4p. A shell may have gaps between its marks, so its centre is a mean and needn't be a level. Weight in a distant band can pull a mark far out, and the centre too.", "In reality the 5f states of U are much changed by spin–orbit coupling and by correlation, which are left out, so their figures are only a rough guide.", "Densities of states are of both spins, and are converged to about 5%, except beside narrow peaks and in dips. Those at the Fermi level are averaged over about 0.1 eV, so beside a steep edge they take in its tail.", "The rest of the states lies in shells that aren't named, such as most elements' outer s, or in no orbital, as between the atoms. Most metals' empty p shells aren't projected on, so their neighbours' counts and shares take in part of that weight.", "The d shell of U is wide enough to take in part of the neighbours' states, so its weight in the filled states and at the Fermi level can be too high.", "These states are calculated without spin–orbit coupling, which would split Se 4p.", "The remaining notes are on the crystal's structure and ground state.", "A partly filled 5f shell has several states in r²SCAN, and a calculation can end in one that is up to 0.1 eV per atom above the lowest, with another gap and another ranking of the magnetic orders. In our tests, r²SCAN's volumes for metals with moments on uranium ran from 4% too small to 7% too large.", "DFT can miss strong correlation in the 5f bands of uranium, so the real states at the Fermi level may be quite different.", "r²SCAN+rVV10 can give a metal moments that are too large, or that the real one lacks, and can choose the wrong order."], "caution": "The crystal's structure or ground state is in some doubt; see the notes after the results.", "values": {"filled_shells": {"U 6d": {"electrons_per_atom": 2.4, "centre_eV": null, "lower_mark_eV": null, "upper_mark_eV": -2.0}, "U 5f": {"electrons_per_atom": 3.0, "centre_eV": -1.0, "lower_mark_eV": -3.1, "upper_mark_eV": -0.5}, "Zr 4d": {"electrons_per_atom": 2.7, "centre_eV": null, "lower_mark_eV": null, "upper_mark_eV": -0.5}, "Se 4p": {"electrons_per_atom": 4.6, "centre_eV": -3.78, "lower_mark_eV": -5.1, "upper_mark_eV": -2.5}}, "states_at_the_fermi_level_per_eV_per_atom": 0.33, "mean_states_per_eV_per_atom_in_ranges_from_the_fermi_level": {"−1.5 to 0 eV": 0.24, "−0.3 to 0 eV": 0.2, "0 to 0.3 eV": 0.51, "0 to 1.5 eV": 0.85}, "shares_at_the_fermi_level_percent": {"Zr 4d": 55, "Se 4p": 14, "U 6d": 13, "U 5f": 12, "the rest": 6}, "states_at_the_fermi_level_per_eV_per_atom_of_its_element": {"U 6d": 0.49, "U 5f": 0.42, "Zr 4d": 1.01, "Se 4p": 0.086}}, "structure": {"cell": {"a": 6.756, "b": 11.813, "c": 7.335, "beta": 107.57}, "sites": [["Na", "4g", 0, 0.1617, 0], ["U", "2c", 0, 0, 0.5], ["Zr", "4h", 0, 0.3334, 0.5], ["Se", "4i", 0.2781, 0, 0.2682], ["Se", "8j", 0.2499, 0.1748, 0.7303]], "relaxed_in": "r²SCAN+rVV10", "starting_structure": "a calculated one from the Alexandria database"}, "ground_state": {"method": "r²SCAN+rVV10", "program": "our DFT code", "energy_above_hull_meV_per_atom": 30, "magnetic_order": "antiferromagnetic"}, "notes_on_the_results": {"notes": ["Part of U 6d lies far down, among the s bands, which pull its lower mark down to −13.9 eV, and can pull its centre too, which comes out at −5.17 eV, so neither is given as a value.", "Part of Zr 4d lies far down, among the s bands, which pull its lower mark down to −9.0 eV, and can pull its centre too, which comes out at −3.74 eV, so neither is given as a value.", "Within 1.5 eV of the Fermi level the density of states, per eV and atom and averaged over about 0.1 eV, is highest (1.46) at the upper end of that range. Unaveraged, it is under 0.002, as in a gap or a very light band, from about −1.88 to −0.93 eV.", "The remaining notes are on the crystal's structure and ground state.", "The ground state's moments on uranium are the spins alone, without the orbital moments that spin–orbit coupling brings. The real moments on uranium, and their order, may be quite different, and in many such metals they vanish."]}, "run_times": {"this_property": ["Our DFT code, r²SCAN+rVV10 single point with density of states (22 atoms, 108 k-points, 720-point k-mesh for the density of states, spin-polarised): 5.9 min on 16 vCPUs (Intel Xeon)."]}}